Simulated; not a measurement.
{"formula": "ZrO2", "space_group": "Pca2_1", "property": "Seebeck coefficient against doping and temperature", "of": {"carriers": "electrons"}, "method": {"name": "Boltzmann equation at a constant relaxation time, on HSE06's bands with spin–orbit coupling, as our own script fitted them to its levels and r²SCAN's", "program": "The DFT code and BoltzTraP2 26.3.1", "known_error": "In our only tests with gaps over 1 eV in r²SCAN, on three oxides and TiCoSb, whose gaps reach 2.2 eV, it fell short of all 14 measured coefficients, typically by a third."}, "notes": ["BoltzTraP2 interpolated the bands from 441 k-points that symmetry leaves distinct, and misses further points near the edges by about 1 meV.", "Each mass is that of one parabolic band with as many electrons and the same conductivity or Seebeck coefficient.", "The values without an axis are for grains of all orientations side by side.", "While one sign of carrier conducts, the coefficient depends on how the relaxation time changes with energy, and not on its length. The second set of values has scattering in proportion to the density of states, which in doped crystals missed measurements by more, nearly always falling short, and sometimes had the wrong sign.", "Doping only moves the Fermi level in the static crystal's bands, which is crude at 10²¹ per cm³. Phonon drag and polarons are left out, and whether the crystal can be so doped or so heated isn't calculated.", "The remaining notes are on the crystal's structure and ground state.", "The gap in r²SCAN is typically 20 to 30% too narrow, by our tests."], "caution": "Some of these results are doubtful; see the notes after them.", "structure": {"cell": {"a": 5.287, "b": 5.073, "c": 5.098}, "sites": [["Zr", "4a", 0.0306, 0.2335, 0], ["O", "4a", 0.1341, 0.4322, 0.3584], ["O", "4a", 0.2294, 0.9636, 0.7512]], "relaxed_in": "r²SCAN", "starting_structure": "a calculated one from the Materials Project"}, "values": {"net_doping_per_cm3": [1e+18, 1e+19, 1e+20, 1e+21], "seebeck_coefficient_microvolt_per_K": {"300 K": [-736, -538, -342, -159], "600 K": [-816, -617, -419, -224], "900 K": [-852, -654, -456, -258]}, "seebeck_coefficient_with_scattering_by_density_of_states_microvolt_per_K": {"300 K": [-670, -472, -279, -121], "600 K": [-780, -582, -385, -200], "900 K": [-830, -632, -434, -240]}, "seebeck_coefficient_by_axis_microvolt_per_K": {"a": {"300 K": [-702, -503, -307, -126], "600 K": [-785, -587, -389, -197], "900 K": [-829, -630, -432, -237]}, "b": {"300 K": [-759, -561, -364, -174], "600 K": [-831, -633, -435, -238], "900 K": [-870, -672, -474, -276]}, "c": {"300 K": [-740, -542, -345, -162], "600 K": [-816, -618, -420, -224], "900 K": [-849, -651, -452, -254]}}, "conductivity_over_relaxation_time_1e18_per_ohm_m_s": {"300 K": [0.013, 0.12, 1.2, 12], "600 K": [0.011, 0.11, 1.1, 11], "900 K": [0.0099, 0.099, 0.99, 9.7]}, "conductivity_over_relaxation_time_by_axis_1e18_per_ohm_m_s": {"a": {"300 K": [0.0078, 0.077, 0.75, 6.0], "600 K": [0.0051, 0.051, 0.51, 4.6], "900 K": [0.0041, 0.041, 0.41, 3.8]}, "b": {"300 K": [0.0088, 0.088, 0.88, 9.1], "600 K": [0.0089, 0.089, 0.89, 8.9], "900 K": [0.0088, 0.088, 0.88, 8.7]}, "c": {"300 K": [0.021, 0.21, 2.1, 20], "600 K": [0.019, 0.19, 1.9, 18], "900 K": [0.017, 0.17, 1.7, 16]}}, "fermi_level_above_the_conduction_band_bottom_eV": {"300 K": [-0.15, -0.09, -0.03, 0.04], "600 K": [-0.37, -0.25, -0.13, 0.0], "900 K": [-0.6, -0.42, -0.24, -0.05]}, "conductivity_mass_in_electron_masses": {"300 K": [2.3, 2.3, 2.3, 2.4], "600 K": [2.6, 2.6, 2.6, 2.7], "900 K": [2.8, 2.8, 2.8, 2.9]}, "seebeck_mass_in_electron_masses": {"300 K": [6.6, 6.6, 6.6, 6.6], "600 K": [6.1, 6.1, 6.0, 5.9], "900 K": [5.4, 5.4, 5.4, 5.2]}, "highest_power_factor_over_relaxation_time_1e10_W_per_m_K2_s": {"300 K": 29, "600 K": 53, "900 K": 65}, "doping_at_that_power_factor_per_cm3": {"300 K": 1e+21, "600 K": 1e+21, "900 K": 1e+21}, "seebeck_coefficient_at_that_power_factor_microvolt_per_K": {"300 K": -159, "600 K": -224, "900 K": -258}, "gap_of_these_bands_eV": 5.48}, "ground_state": {"method": "r²SCAN", "program": "dft", "energy_above_hull_meV_per_atom": 17, "magnetic_order": "none"}, "notes_on_the_results": {"notes": ["The bands are r²SCAN's, corrected by a fit to HSE06's own levels at 44 k-points. Near the edges the fit misses a point that is left out of it by about 2 meV, on average.", "The bands have a gap of 5.48 eV, against a gap of 4.39 eV in r²SCAN with spin–orbit coupling.", "Within 0.3 eV of their bottom, the conduction bands have minima at a point near k = (0.26, 0.43, 0.38) (4 valleys, with one spin), at a point near k = (0.26, 0.49, 0.39) (4 valleys, with one spin, 0.02 eV higher), at the zone-boundary point k = (0, 0.5, 0) (one valley, 0.03 eV higher), at a point near k = (0.5, 0.5, 0.35) (2 valleys, with one spin, 0.16 eV higher) and further off at other points. Here k is in the reciprocal axes of the conventional cell. Valleys with a barrier of under 15 meV between them count as one. Where the coupling parts the spins, a valley that is named for a point may lie beside it.", "The highest power factor is sought among the dopings of 10¹⁷ to 10²¹ per cm³ that give the coefficient the carriers' own sign, and leave the Fermi level within 0.5 eV of the gap. At 300, 600 and 900 K it is still rising at one of those limits.", "The remaining notes are on the crystal's structure and ground state.", "The crystal lies 17 meV per atom above another structure of this formula, a measured one (COD 2300296) in space group P2_1/c."]}, "run_times": {"this_property": ["r²SCAN+SOC single point with band energies, 7 runs (12 atoms, 72 k-points): from 14 s (bands at 14 k-points) to 1.8 min (bands at 130 k-points) on 16 vCPUs, summing to 5.0 min.", "r²SCAN+SOC single point with band energies (12 atoms, 72 k-points, bands at 3 k-points): 41 s on 4 vCPUs (Intel Xeon).", "Gaussian-process model of a hybrid's correction to the bands, 3 runs: 6 to 9 s each on 4 vCPUs (Intel Xeon), summing to 22 s.", "HSE06+SOC single point with band energies, 2 runs (12 atoms, 36 k-points, light settings): 3.9 min (bands at 14 k-points) and 9.6 min (bands at 18 k-points) on 16 vCPUs.", "BoltzTraP2, band interpolation and Boltzmann transport (12 atoms, 26 bands, 441 irreducible k-points): 12 s on 4 vCPUs (Intel Xeon).", "BoltzTraP2, band interpolation and search for valleys (12 atoms, 26 bands, 441 irreducible k-points): 5 s on 4 vCPUs (Intel Xeon).", "Together these used 5.0 vCPU-hours."]}}